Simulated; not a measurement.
{"formula": "Rb2TeBr6", "space_group": "Fm-3m", "property": "an insulator's optical gap, which is its quasiparticle gap less the exciton's binding", "method": {"name": "G₀W₀ with the Bethe–Salpeter equation, starting from the crystal as relaxed in r²SCAN+rVV10", "program": "dft", "as_run": ["Optical gap by G₀W₀ and the Bethe–Salpeter equation, in the DFT code, from r²SCAN's states on its structure from r²SCAN+rVV10. Spin–orbit coupling, phonons and the ions' screening are left out."], "by_quantity": ["optical gap: G₀W₀ and the Bethe–Salpeter equation, for the lowest exciton, which may be dark or indirect; estimated for the indirect exciton, with the direct one at 3.27 eV"], "in_general": "The lowest singlet exciton's binding energy is taken off G₀W₀'s gap from r²SCAN, which copper can make 1 eV too low. Spin–orbit coupling, phonons and the ions' screening are left out. The result missed 45 measured optical gaps above 3 eV by 0.4 eV on average, against HSE06's 0.8. It was 0.3 eV too high in d⁰ and f⁰ oxides under 5 eV, probably partly because our basis is incomplete, and averaged 0.3 too low above 5 eV. The DFT code calculates the quasiparticle levels and solves the equation. Our own scripts extrapolate both in k-points and basis, subtract the binding from the gap, and use the Wannier–Mott formula for an exciton that is too wide.", "caveats": ["No parameter was fitted to measurement, but r²SCAN is G₀W₀'s usual start here because it came nearest to measured gaps in tests, which may have included this crystal."]}, "notes": ["Optical gap by G₀W₀ and the Bethe–Salpeter equation, in the DFT code, from r²SCAN's states on its structure from r²SCAN+rVV10. Spin–orbit coupling, phonons and the ions' screening are left out."], "structure": {"cell": {"a": 10.701}, "sites": [["Rb", "8c", 0.25, 0.25, 0.25], ["Te", "4a", 0, 0, 0], ["Br", "24e", 0.2528, 0, 0]], "relaxed_in": "r²SCAN+rVV10", "starting_structure": "a calculated one from the Materials Project"}, "values": {"optical_gap_by_G₀W₀_and_the_Bethe–Salpeter_equation_in_eV": "2.91 (estimated for the indirect exciton, with the direct one at 3.27 eV)", "energy_of_the_lowest_direct_exciton_by_G₀W₀_and_the_Bethe–Salpeter_equation_in_eV": 3.27, "excess_of_the_least_direct_gap_over_the_band_gap_by_G₀W₀_before_the_exciton_in_eV": 0.36, "binding_energy_of_the_exciton_that_the_optical_gap_counts_in_eV": 0.38, "band_gap_by_G₀W₀_before_the_exciton_in_eV": 3.29, "is_found_to_have_a_dark_or_weak_lowest_exciton_with_no_bright_line_within_0.4_eV_(counted_as_no_if_its_brightness_isn't_calculated)": false}, "notes_on_the_results": {"notes": ["Band gap by G₀W₀: 3.29 eV, indirect, from W to L. The least direct gap is 3.65 eV, at L.", "On r²SCAN's bands, all moved by one shift, the equation binds the lowest singlet exciton by 0.41 eV below the least direct gap, with an electronic permittivity of 3.61 in the random-phase approximation, after numerical corrections to the 0.43 and 0.39 eV that meshes of 64 and 216 k-points give. On G₀W₀'s own levels, by a run on a coarse mesh, that becomes 0.38 eV.", "The lowest singlet (3 states alike) is bright.", "Optical gap: 2.91 eV, with a numerical error of about 0.08 eV. That is an estimate of the indirect exciton's energy. Only the direct exciton is calculated, which lies at 3.27 eV, and the indirect one is taken to be bound as strongly. A compact exciton gains less from an indirect gap, so the real edge may lie somewhat higher. Light makes an indirect exciton only with a phonon, so absorption begins weakly.", "Spin–orbit coupling narrows r²SCAN's gap by 0.08 eV, which isn't included."], "on_the_method": {"caveats": ["Optical gap: 2.91 eV, with a numerical error of about 0.08 eV. That is an estimate of the indirect exciton's energy."], "uncertainty_of_the_calculation": {"optical gap": "0.08 eV"}}}, "run_times": {"this_calculation": ["G₀W₀@r²SCAN quasiparticle energies with their ground state, 5 runs (9 atoms): from 11 s (1 k-point, 734 bands, 100 eV screening cutoff) to 27 s (1 k-point, 1,542 bands, 165 eV screening cutoff) on 4 vCPUs (Intel Xeon), summing to 96 s.", "G₀W₀@r²SCAN quasiparticle energies with their ground state (9 atoms, 1 k-point, 2,984 bands, 260 eV screening cutoff): 2.3 min on 16 vCPUs (Intel Xeon).", "r²SCAN+rVV10 single point with band energies (9 atoms, 3×3×3 k-mesh, bands at 1 k-point): 5 s on 4 vCPUs (Intel Xeon).", "r²SCAN single point, 2 runs (9 atoms): 5 s (5×5×5 k-mesh) and 7 s (3×3×3 k-mesh) on 4 vCPUs (Intel Xeon).", "r²SCAN single point with band energies, 5 runs (9 atoms): from 6 s (3×3×3 k-mesh, bands at 22 k-points) to 25 s (5×5×5 k-mesh, bands at 53 k-points) on 4 vCPUs (Intel Xeon), summing to 60 s.", "r²SCAN DFPT permittivity and Born charges with their ground state (9 atoms, 4×4×4 k-mesh, 4×4×4 k-mesh for the field's response in a reduced basis, 8×8×8 k-mesh for the sum of the electric susceptibility): 2.9 min on 4 vCPUs (Intel Xeon).", "BSE@r²SCAN singlet and triplet excitons with their ground state and RPA screening, 5 runs (9 atoms): from 13 s (32 k-points, 12 valence and 3 conduction bands, 246 empty bands in the screening, 50 eV screening cutoff) to 65 s (6×6×6 k-mesh, 12 valence and 3 conduction bands, 246 empty bands in the screening, 50 eV screening cutoff) on 16 vCPUs, summing to 3.1 min.", "BSE@G₀W₀@r²SCAN singlet exciton with its quasiparticle energies and ground state (9 atoms, 4×4×4 k-mesh, 12 valence and 3 conduction bands, 696 empty bands in the screening, 100 eV screening cutoff): 3.8 min on 16 vCPUs (Intel Xeon).", "r²SCAN+SOC single point with band energies (9 atoms, 3×3×3 k-mesh, with a search for the band edges over many further k-points): 5 s on 16 vCPUs (AMD EPYC).", "Together these used 2.9 vCPU-hours."]}}